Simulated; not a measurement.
{"step": "Mo(NH3)(Cp)* → Mo(NH2)(Cp)* + H*", "abbreviations": {"Cp": "cyclopentadienyl, C5H5"}, "face": "β-Mo₂N(001)", "about": "Part of a network of reactions for the thermal atomic layer deposition of Mo2N on itself. The slab was cut from the crystal at rev-vdW-DF2's lattice (a = 4.244, c = 7.987 Å), and is 10.3 Å thick, with its lowest 67% of atoms held and Mo and N outermost. In rev-vdW-DF2 it had the lowest surface energy of 12 endings with the film's own formula, of 8 low-index faces that aren't polar, each in its smallest cell. In rev-vdW-DF2's tests of this slab with Cl, CO and an adatom, a finer k-mesh than the energies' moved an energy of adsorption by up to 0.03 eV (1.3%), a wider cell (where the site was the same) by 0.01 eV (0.4%), and more held layers by 0.01 eV (0.6%), where the percentages are of those energies' mean size. In rev-vdW-DF2 3.5% of the bulk crystal's phonon modes are imaginary, down to 125i cm⁻¹, so it may distort, though this slab didn't. By that functional's static energies this ending would take up more N wherever the film is stable, so a lone fragment here binds to a face that would probably be partly covered. Vibrations are taken on a rigid slab, so by the reduced mass the stretch of a bond to one of its N, other than H's, can be a quarter or more too low. The film is taken to be this form of the crystal, though it may grow in another, or be amorphous.", "method": "Plane-wave PAW DFT in our DFT code. rev-vdW-DF2 made the structures and vibrations, from starts that learned potentials proposed, and r²SCAN+rVV10, optB88-vdW and RPBE are single points on those structures. optB88-vdW is close kin to rev-vdW-DF2, so their agreement shows little, and RPBE has no dispersion, so it binds large fragments too weakly. A star marks what is adsorbed. Each fragment is alone in its cell on a clean face, where a film that grows is crowded and rough. Energies are electronic, with no zero-point energy unless they say so. The slab is Mo72N36, with its lowest 72 atoms held, in a cell of 1.08 nm² by 27.5 Å, with a dipole correction. Its k-mesh is 2×2 shifted for structures and 3×3 shifted for energies, which are extrapolated from a Gaussian smearing of 0.2 eV. Each energy had a search for lower electronic states. rev-vdW-DF2's also tested for a magnet, and the other methods have spin only where it found one. Wavenumbers are with the slab held still, so by the reduced mass the stretch of a bond to one of its atoms is too low, by up to about half where that atom is much the lighter. Reactants and products are each at their lowest found, and apart, from runs that aren't among those timed here. Atoms count as bonded within 1.22 times the sum of their covalent radii plus 0.1 Å, and hollows of different stacking aren't told apart.", "search": "The learned potential PET-MAD began 18 scans and 40 guesses with the bonds half made, and refined the lowest, which it also tried at 24 other places. Another learned potential climbed from 32 copies of the lowest tops. DFT tried 2 of the lowest paths, and a lower one may exist. Moves between sites and conformers are taken to be faster than the step. One calculator jumped between all these structures, which is the likely cause of any warning on its trajectory's energy.", "known_errors": ["Against 15 barriers of small molecules on Ru, Rh, Ir and NiAl, derived from measurements (three are those of functionals that match molecular beams, one of them RPBE), the mean absolute error was 0.41 eV (46% of the mean size) in rev-vdW-DF2, 0.50 (55%) in r²SCAN+rVV10, 0.35 (39%) in optB88-vdW and 0.16 (18%) in RPBE. On average rev-vdW-DF2 put the 7 from the gas 0.56 eV (77%) too low, the 5 splittings on the surface 0.29 eV (31%) too low and the 3 recombinations 0.28 eV (22%) too high. In rev-vdW-DF2, 29 differences between them of over 0.2 eV (0.87 on average) were 58% off, and 86% had the right sign. So rev-vdW-DF2 missed our pass mark (0.2 eV and 25%, with differences under 50% off and 85% right in sign). RPBE met it. Trends between faces are barely tested. No measured case had a halogen, a precursor or a large ligand, or was on Mo or a silicide.", "In all 26 whole reactions that were checked against tabulated enthalpies (of metal halides, carbonyls and RuO₄), all four methods put the way from the gaseous precursor to the film too far uphill, by a mean 1.6 to 1.9 eV a molecule (47% to 57% of the mean size). Their spread doesn't show this error, and how it's shared among the steps is unknown.", "A random 162 steps were searched again on PET-MAD alone, about three times as hard and from another seed. In rev-vdW-DF2 its top was over 0.1 eV lower (about 14% of a typical barrier) in 24, and that much higher in 11. Only 10 of the lower ones were converged saddles that lead to the products, and those were at most 0.5 eV lower.", "As a test of the program alone, VASP made r²SCAN+rVV10 single points on the same structures for 1099 steps of smaller fragments without spin. Its barriers differed from our DFT code's by a mean 0.004 eV (0.6% of their mean size), and by at most 0.03."], "outcome": "The top is a saddle that was converged on DFT's forces, with a negative curvature along its mode. DFT relaxations from its two sides gave the structures before and after it. Those could stop at 0.05 eV/Å, so either may be a shelf and no true minimum.", "top_above_the_reactants_eV": {"rev-vdW-DF2": 0.19, "r²SCAN+rVV10": 0.17, "optB88-vdW": 0.25, "RPBE": 0.34, "range": "0.17 eV, 72% of their mean size (0.08 eV without RPBE)"}, "reaction_energy_eV": {"rev-vdW-DF2": -1.39, "r²SCAN+rVV10": -1.47, "optB88-vdW": -1.31, "RPBE": -1.17, "range": "0.30 eV, 22% of their mean size (0.16 eV without RPBE)", "signs": "agree"}, "rates": {"about": "By transition-state theory, at kT/h over the highest in free energy of the top and the two sides, with no tunnelling, diffusion or count of equivalent paths. Where two fragments meet, a constant is per site, and is to be multiplied by both coverages. The adsorbate's atoms vibrate harmonically on a rigid slab, with imaginary modes and those under 50 cm⁻¹ raised to that, which understates the entropy of what is loosely bound.", "°C": [200, 300, 400], "forward": {"rev-vdW-DF2_zero_point_change_to_the_top_eV": -0.16, "rev-vdW-DF2_prefactor_over_the_top_at_300_°C_per_s": "2.3e+12", "log10_rate_constant_per_s": {"rev-vdW-DF2": [12.1, 12.2, 12.2], "r²SCAN+rVV10": [12.3, 12.3, 12.4], "optB88-vdW": [11.4, 11.6, 11.7], "RPBE": [10.4, 10.8, 11.0], "range": [1.9, 1.5, 1.4], "range_without_RPBE": [0.9, 0.7, 0.7]}}, "backward": {"rev-vdW-DF2_zero_point_change_to_the_top_eV": 0.01, "rev-vdW-DF2_prefactor_over_the_top_at_300_°C_per_s": "1.5e+13", "log10_rate_constant_per_s": {"rev-vdW-DF2": [-3.8, -0.8, 1.3], "r²SCAN+rVV10": [-4.4, -1.3, 0.8], "optB88-vdW": [-3.7, -0.7, 1.4], "RPBE": [-3.1, -0.3, 1.8], "range": [1.3, 1.0, 1.0], "range_without_RPBE": [0.7, 0.6, 0.6]}}}, "in_rev-vdW-DF2": {"apart": {"Mo(NH3)(Cp)*": "Mo to 4 Mo; C to 1 Mo; H to 1 Mo", "Mo(NH2)(Cp)*": "Mo to 4 Mo; C to 1 Mo; H to 1 Mo; N to 1 Mo", "H*": "H to 4 Mo"}, "along_the_path": {"before": {"eV_against_the_top_on_the_structures_mesh": -0.14, "parting_N12–H15_Å": 1.06, "bonded": "Mo to 4 Mo; C to 1 Mo; H to 1 Mo; N to 1 Mo"}, "top": {"eV_against_the_top_on_the_structures_mesh": 0.0, "parting_N12–H15_Å": 1.3, "bonded": "Mo to 4 Mo; C to 1 Mo; H to 1 Mo (×2); N to 1 Mo"}, "after": {"eV_against_the_top_on_the_structures_mesh": -1.51, "parting_N12–H15_Å": 2.82, "bonded": "Mo to 4 Mo; C to 1 Mo; H to 1 Mo; N to 1 Mo; H to 5 Mo"}}, "at_the_top": {"bonds_to_the_slab_Å": {"Mo1–Mo(s)": [2.68, 2.71, 2.73, 2.94], "C6–Mo(s)": [2.48], "H7–Mo(s)": [2.16], "N12–Mo(s)": [2.28], "H15–Mo(s)": [1.93]}, "own_bonds_Å": {"Mo1–C2": 2.33, "Mo1–C4": 2.3, "C2–C4": 1.42, "Mo1–C6": 2.26, "C4–C6": 1.45, "Mo1–C8": 2.3, "C6–C8": 1.45, "Mo1–C10": 2.33, "C2–C10": 1.43, "C8–C10": 1.42, "Mo1–N12": 2.2, "N12–H15": 1.3}, "bader_charge_e": -0.14, "bader_charges_e": {"Mo1": 0.69, "C2": -0.14, "C4": -0.13, "C6": -0.27, "C8": -0.13, "C10": -0.14, "N12": -1.1}, "work_function_eV": {"clean": 4.15, "with_it": 3.37}, "d_band_centre_of_the_bonded_atoms_when_clean_eV": -0.3, "largest_move_of_a_slab_atom_Å": 0.12, "wavenumbers_cm-1": "1055i 67 91 103 123 147 149 152 318 335 347 349 359 478 558 574 582 762 765 782 807 810 851 878 923 935 988 1022 1040 1081 1144 1208 1300 1343 1380 1386 1389 1497 2658 3118 3131 3150 3152 3299 3380", "structure_Å": "Mo1 0.00 0.00 1.56; C2 -0.91 0.12 3.70; H3 -0.89 1.04 4.29; C4 -1.93 -0.25 2.78; H5 -2.86 0.28 2.59; C6 -1.55 -1.52 2.20; H7 -2.27 -2.22 1.70; C8 -0.30 -1.92 2.80; H9 0.22 -2.86 2.62; C10 0.09 -0.90 3.71; H11 1.00 -0.89 4.30; N12 1.59 1.47 1.98; H13 1.23 2.28 2.49; H14 2.31 1.01 2.55; H15 2.41 2.07 1.18; Mo(s) -1.63 -1.62 -0.27; Mo(s) 1.39 1.35 -0.29; Mo(s) -1.58 1.32 -0.21; Mo(s) 1.30 -1.61 -0.21"}}, "run_times": ["a search for a fragment's poses with the learned potential PET-MAD (123 atoms): 834 s on 16 vCPUs (AMD EPYC).", "a search for a step's saddles with the learned potential PET-MAD (123 atoms): 1,073 s on 16 vCPUs (AMD EPYC).", "rev-vdW-DF2 search for a saddle and its ends in our DFT code, with the learned potential PET-MAD choosing the steps (123 atoms): 2,470 s on 16 vCPUs (Intel Xeon).", "rev-vdW-DF2 relaxation of a slab in our DFT code (108 atoms): 56 s on 16 vCPUs (AMD EPYC).", "rev-vdW-DF2 single point on a slab in our DFT code, with a search for lower electronic states, 3 runs (108 to 123 atoms): 31 to 1,487 s each on 16 vCPUs (AMD EPYC, Intel Xeon).", "r²SCAN+rVV10 single point on a slab in our DFT code, with a search for lower electronic states, 2 runs (108 to 123 atoms): 227 to 302 s each on 16 vCPUs (AMD EPYC).", "optB88-vdW single point on a slab in our DFT code, with a search for lower electronic states, 2 runs (108 to 123 atoms): 93 to 95 s each on 16 vCPUs (AMD EPYC, Intel Xeon).", "RPBE single point on a slab in our DFT code, with a search for lower electronic states, 2 runs (108 to 123 atoms): 119 to 122 s each on 16 vCPUs (Intel Xeon).", "searches for saddles and their ends with a learned potential, and not DFT (123 atoms): 18 s on one shared H100.", "rev-vdW-DF2 force constants of an adsorbate by finite differences in our DFT code, 3 runs (123 atoms): 1,456 to 1,970 s each on 16 vCPUs (Intel Xeon)."]}